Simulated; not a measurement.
{"formula": "La3ONTe2", "space_group": "Pnma", "property": "electric field gradients and quadrupole couplings", "method": {"name": "r²SCAN+rVV10", "program": "dft", "known_error": "In our tests on 74 crystals, 83 quadrupole couplings of various elements lay typically 10% from the measured ones, and within 25% four times in five, though small ones can be far off."}, "notes": ["The gradients are for atoms at rest. Vzz is the tensor's principal value of largest size. A coupling is the size of eQVzz/h, for the isotope's tabulated quadrupole moment Q (Stone, IAEA, INDC(NDS)-0833, 2021). A site's number counts its element's sites in the structure's order.", "Spin–orbit coupling is left out, which can move the gradients at and beside Te. In our tests it moved some heavy elements' by next to nothing, and Bi's in Bi₂Se₃ by over half.", "The remaining notes are on the crystal's structure and ground state.", "The gap in r²SCAN+rVV10 is typically 20 to 30% too narrow, by our tests.", "With spin–orbit coupling a gap in r²SCAN+rVV10 is usually too narrow, so it needn't be nearer the real one than the gap without."], "caution": "Some of these results are doubtful; see the notes after them.", "values": {"sites": {"La1": {"Vzz_1e21_V_per_m2": 12.3, "asymmetry": 0.32, "isotope": "139La", "quadrupole_coupling_size_MHz": 61.1, "highest_NQR_line_MHz": 13.0}, "La2": {"Vzz_1e21_V_per_m2": 15.6, "asymmetry": 0.51, "isotope": "139La", "quadrupole_coupling_size_MHz": 77.6, "highest_NQR_line_MHz": 16.2}, "La3": {"Vzz_1e21_V_per_m2": -13.1, "asymmetry": 0.4, "isotope": "139La", "quadrupole_coupling_size_MHz": 65.4, "highest_NQR_line_MHz": 13.8}, "O": {"Vzz_1e21_V_per_m2": -0.62, "asymmetry": 0.6, "isotope": "17O", "quadrupole_coupling_size_MHz": 0.381, "highest_NQR_line_MHz": 0.108}, "N": {"Vzz_1e21_V_per_m2": -1.48, "asymmetry": 0.32, "Vzz_axis": "towards a neighbouring La", "isotope": "14N", "quadrupole_coupling_size_MHz": 0.732, "highest_NQR_line_MHz": 0.607}, "Te1": {"Vzz_1e21_V_per_m2": 4.59, "asymmetry": 0.27}, "Te2": {"Vzz_1e21_V_per_m2": 3.58, "asymmetry": 0.88}}}, "structure": {"cell": {"a": 13.969, "b": 4.268, "c": 12.632}, "sites": [["La", "4c", 0.0261, 0.25, 0.1214], ["La", "4c", 0.1908, 0.25, 0.8502], ["La", "4c", 0.3941, 0.25, 0.1116], ["O", "4c", 0.0413, 0.25, 0.9321], ["N", "4c", 0.3708, 0.25, 0.2862], ["Te", "4c", 0.2749, 0.25, 0.5721], ["Te", "4c", 0.4351, 0.25, 0.8453]], "relaxed_in": "r²SCAN+rVV10", "starting_structure": "a guess, made by putting other elements into another crystal's structure, and relaxing or resizing it with learned potentials"}, "ground_state": {"method": "r²SCAN+rVV10", "program": "dft", "energy_above_hull_meV_per_atom": 12, "magnetic_order": "none"}, "notes_on_the_results": {"notes": ["By Löwdin's projections, N's p orbital along the axis of Vzz holds 1.38 electrons, and the two across it 1.36 each on average. These counts move charge from anions to cations, so they compare only between sites with like neighbours, and to about 0.03 electron. In our tests an imbalance of under 0.2 electron followed the gradient poorly.", "Where the asymmetry is near 1, Vzz's sign and axis say little.", "The remaining notes are on the crystal's structure and ground state.", "The ground state's band edges weren't searched for again with spin–orbit coupling, so its gap with that may be too wide."]}, "run_times": {"this_property": ["r²SCAN+rVV10 single point with electric field gradients (28 atoms, 81 k-points): 28 s on 16 vCPUs (AMD EPYC).", "r²SCAN+rVV10 single point (28 atoms, 81 k-points): 41 s on 16 vCPUs (AMD EPYC).", "Together these used 18 vCPU-minutes."]}}